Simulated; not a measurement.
{"formula": "AgSbF6", "space_group": "Ia-3", "property": "dielectric response", "method": {"name": "r²SCAN perturbation theory, at 0 K", "program": "dft", "known_error": "In our tests against measurements, in r²SCAN, electronic permittivities under 5, in transition metals' compounds, were typically 10% off (4 crystals)."}, "notes": ["The indices and the reflectance, at normal incidence, hold well below the gap and above the vibrations, and the polarisability is by Clausius and Mossotti's relation.", "Tensors have x along a and y in the plane of a and b, and a Born tensor is that of the atom at its site's listed position, with a row for each direction of the field.", "The listed frequencies are harmonic, at Γ and transverse, with each degenerate set given once, and a negative one is imaginary. Stability away from Γ wasn't calculated.", "The values leave out spin–orbit coupling.", "The remaining notes are on the crystal's structure and ground state.", "r²SCAN puts Cu's and Ag's filled d levels too high, so such a compound's gap is typically 1 to 2 eV too narrow, and can close.", "With spin–orbit coupling a gap in r²SCAN is usually too narrow, so it needn't be nearer the real one than the gap without."], "caution": "Some of these results are doubtful; see the notes after them.", "values": {"static_permittivity": null, "electronic_permittivity": 2.42, "ionic_permittivity": null, "refractive_index": 1.56, "principal_refractive_indices": [1.557, 1.557, 1.557], "birefringence": 0.0, "reflectance_below_the_gap": 0.047, "electronic_polarisability_Å3_per_formula_unit": 8.82, "static_permittivity_tensor": null, "electronic_permittivity_tensor": [[2.42, 0, 0], [0, 2.42, 0], [0, 0, 2.42]], "born_charges_e": [{"site": "Ag", "mean": 1.41, "tensor": [[1.41, -0.16, -0.09], [-0.09, 1.41, -0.16], [-0.16, -0.09, 1.41]]}, {"site": "Sb", "mean": 4.23, "tensor": [[4.23, -0.11, 0.02], [0.02, 4.23, -0.11], [-0.11, 0.02, 4.23]]}, {"site": "F", "mean": -0.94, "tensor": [[-1.05, -0.3, 0.2], [-0.31, -0.92, 0.19], [0.26, 0.21, -0.85]]}], "infrared_active_frequencies_cm-1": [-17, 57, 68, 93, 117, 168, 185, 193, 246, 260, 296, 614, 625, 638], "permittivity_that_each_adds": null, "other_optical_frequencies_cm-1": [30, 49, 83, 84, 85, 96, 108, 109, 123, 192, 196, 248, 269, 274, 275, 286, 289, 298, 537, 543, 580, 611, 616, 633, 638], "highest_polar_longitudinal_frequency_cm-1": 674}, "structure": {"cell": {"a": 9.72}, "sites": [["Ag", "8a", 0, 0, 0], ["Sb", "8b", 0.25, 0.25, 0.25], ["F", "48e", 0.1039, 0.1361, 0.3118]], "relaxed_in": "r²SCAN", "starting_structure": "a measured one from the Crystallography Open Database"}, "ground_state": {"method": "r²SCAN", "program": "dft", "energy_above_hull_meV_per_atom": 0, "magnetic_order": "none"}, "notes_on_the_results": {"notes": ["The static permittivity is too unsure to count as a result. A polar vibration, at 17i cm⁻¹, is too near zero to tell whether the crystal would distort, since for such a vibration a real frequency under 20 cm⁻¹ can't be told from an imaginary one. From the electrons and the real vibrations alone, the static permittivity would be 5.37.", "The lowest optical vibration's kinetic energy is 64% Ag, 18% Sb and 18% F, and the highest one's 77% F and 23% Sb.", "The structure's symmetry forbids piezoelectricity.", "The remaining notes are on the crystal's structure and ground state.", "Learned potentials relaxed some other structures of this formula and put them higher, and DFT didn't calculate them, so one may still be lower.", "The ground state's band edges weren't searched for again with spin–orbit coupling, so its gap with that may be too wide."]}, "run_times": {"this_property": ["r²SCAN DFPT Γ-point phonons, permittivity and Born charges with their ground state (32 atoms, 32 k-points, further k-points of its own for the field's response): 2.2 min on 16 vCPUs (AMD EPYC)."]}}